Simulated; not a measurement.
{"formula": "WO3", "space_group": "P2_1/c", "property": "relaxed structure and ground state", "method": {"name": "PBE+D3", "program": "dft", "in_general": "The crystal is relaxed with density functional theory in a plane-wave PAW code, using PBE+D3, with spin. That is PBE, a GGA functional, with the D3(BJ) correction for dispersion forces. DFT starts from a learned potential's guess (PET-MAD or PET-OMat) where that lies near the starting structure, and from the starting structure too where the guess goes far. A few collinear magnetic orders are tried wherever a moment survives, and the relaxation keeps the starting symmetry unless such an order lowers it. All this is at 0 K, for perfectly ordered crystals, without zero-point energy, spin–orbit coupling or a Hubbard U."}, "caution": "Some of these results are doubtful; see the notes after them.", "values": {"volume_Å3_per_atom": 14.06, "density_g_per_cm3": 6.85, "formation_energy_eV_per_atom": -2.164, "band_gap_eV": 1.52, "least_direct_gap_eV": 1.52, "magnetic_order": "none"}, "structure": {"cell": {"a": 7.418, "b": 7.631, "c": 10.865, "beta": 132.99}, "sites": [["W", "4e", 0.0348, 0.028, 0.2842], ["W", "4e", 0.4662, 0.5274, 0.7156], ["O", "4e", 0.0327, 0.2402, 0.7534], ["O", "4e", 0.2245, -0.0106, 0.9962], ["O", "4e", 0.2322, 0.0165, 0.5039], ["O", "4e", 0.27, 0.5284, 0.2694], ["O", "4e", 0.2689, 0.5283, 0.7696], ["O", "4e", 0.5199, 0.7402, 0.2411]], "relaxed_in": "PBE+D3", "starting_structure": "a measured one from the Crystallography Open Database", "before_relaxation": {"space_group": "P2_1/c", "cell": {"a": 7.306, "b": 7.54, "c": 10.527, "beta": 133.06}, "sites": [["W", "4e", 0.0269, 0.0353, 0.2807], ["W", "4e", 0.4606, 0.5269, 0.7141], ["O", "4e", 0.0219, 0.2432, 0.7318], ["O", "4e", 0.2088, 0.016, 0.9944], ["O", "4e", 0.2219, 0.0383, 0.5046], ["O", "4e", 0.2813, 0.5364, 0.2839], ["O", "4e", 0.2919, 0.535, 0.7894], ["O", "4e", 0.4992, 0.7395, 0.2152]]}}, "measured": ["Measured at an unlisted temperature: a = 7.306 Å, b = 7.540 Å, c = 10.527 Å and β = 133.06° (Loopstra and Rietveld, Acta Crystallographica B 25, 1420, 1969; COD 2106382). The relaxed volume is 6.2% larger. In the measured cell, the relaxed fractional coordinates put every atom within 0.23 Å of its measured place."], "notes_on_the_results": {"notes": ["Relaxed WO₃: space group P2_1/c, which is within 0.1 Å of space group Pbcn, 32 atoms in the primitive cell, 14.06 Å³ per atom, 6.85 g/cm³", "Neighbours: W1 and W2 have 6 O at 1.76 to 2.24 Å [WO₆ octahedron, uneven bonds, angles 79 to 101°]. O1, O2, O3 and O6 have 2 W (1 at 1.76 to 1.80 and 1 at 2.08 to 2.24 Å) (167 to 169° apart). O4 and O5 have 2 W at 1.90 to 1.91 Å (164° apart). The shortest W–W distance is 3.77 Å.", "The strongest bonds, judged by their lengths, form a three-dimensional network, which would be layers without the W–O bonds of 2.24 Å or more.", "DFT ends in this structure both from the starting structure and from a learned potential's guess.", "Formation energy: −2.164 eV per atom, from bcc W (space group Im-3m) and O₂ molecules.", "D3's coefficients for W aren't steady in this crystal. As its lengths go from 85% to 102%, their change moves D3's energy by 49 meV per atom, by the program s-dftd3. In our tests of HSE06+D3, crystals in which it moved by over 8 meV per atom typically came out 2% larger in volume than in r²SCAN+rVV10, and others 3% smaller. So this cell and its energy may be false.", "Magnetism: no moments survive from a start with parallel spins.", "Band gap (PBE+D3): 1.52 eV, direct, at Γ."], "on_the_method": {"caveats": ["D3's coefficients for W aren't steady in this crystal. As its lengths go from 85% to 102%, their change moves D3's energy by 49 meV per atom, by the program s-dftd3. In our tests of HSE06+D3, crystals in which it moved by over 8 meV per atom typically came out 2% larger in volume than in r²SCAN+rVV10, and others 3% smaller. So this cell and its energy may be false.", "D3's coefficients change steeply with this crystal's size, which may have given it a false cell, energy, modulus or magnetic order."]}}, "run_times": {"this_calculation": ["The learned potential PET-MAD, first guess at the structure, which DFT may not use (32 atoms): 19 s on 4 vCPUs (Intel Xeon).", "PBE+D3 single point, 2 runs (32 atoms, spin-polarised): 51 s (24 k-points) and 52 s (3×3×3 k-mesh) on 4 vCPUs (Intel Xeon).", "PBE+D3 relaxation, 4 runs (32 atoms): from 19 s (90 k-points, 2 steps) to 38 s (3×3×3 k-mesh, 11 steps) on 16 vCPUs, summing to 1.9 min.", "PBE+D3 single point with band energies (32 atoms, 3×3×3 k-mesh, bands at 46 k-points): 8 s on 16 vCPUs (AMD EPYC).", "PBE+D3 single point with band energies (32 atoms, 3×3×3 k-mesh, bands at 5 k-points): 14 s on 4 vCPUs (Intel Xeon).", "s-dftd3, D3 dispersion energies at several volumes (32 atoms): 2 s on 4 vCPUs (AMD EPYC).", "Together these used 41 vCPU-minutes."]}}